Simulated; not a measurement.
{"formula": "AgCoIrF6", "space_group": "P-31c", "property": "electric field gradients and quadrupole couplings", "method": {"name": "r²SCAN+U (U = 2.3 eV on Co)", "program": "dft", "known_error": "These runs use the DFT code's usual PAW data, as the ground state did."}, "notes": ["The gradients are for atoms at rest. Vzz is the tensor's principal value of largest size. A coupling is the size of eQVzz/h, for the isotope's tabulated quadrupole moment Q (Stone, IAEA, INDC(NDS)-0833, 2021).", "Spin–orbit coupling is left out, which can move the gradients at and beside Ir. In our tests it moved some heavy elements' by next to nothing, and Bi's in Bi₂Se₃ by over half.", "The gradients are those of the magnetic state, whose order, uneven filling of the orbitals or slight distortion can give a site a gradient or an asymmetry that the structure's symmetry forbids. Where it makes a site's atoms differ, the largest is given. An NQR line leaves out the hyperfine field of that order, which would split it.", "The remaining notes are on the crystal's structure and ground state.", "In our tests on five chlorides and bromides, the gap in r²SCAN with a U was up to 1.5 eV too narrow. We have tested no fluoride, whose gap may be several eV too narrow.", "With spin–orbit coupling a gap in r²SCAN+U is usually too narrow, so it needn't be nearer the real one than the gap without.", "r²SCAN+U can choose the wrong magnetic order, or give one to a crystal that really has none."], "caution": "The crystal's structure or ground state is in some doubt; see the notes after the results.", "values": {"sites": {"Ag": {"Vzz_1e21_V_per_m2": -2.16, "asymmetry": 0.0}, "Co": {"Vzz_1e21_V_per_m2": 9.71, "asymmetry": 0.0, "isotope": "59Co", "quadrupole_coupling_size_MHz": 98.6, "highest_NQR_line_MHz": 21.1}, "Ir": {"Vzz_1e21_V_per_m2": -4.92, "asymmetry": 0.0, "Vzz_axis": "along c", "isotope": "191Ir", "quadrupole_coupling_size_MHz": 97.1, "highest_NQR_line_MHz": 48.5}, "F": {"Vzz_1e21_V_per_m2": 13.0, "asymmetry": 0.79}}}, "structure": {"cell": {"a": 5.429, "c": 10.118}, "sites": [["Ag", "2b", 0, 0, 0], ["Co", "2c", "1/3", "2/3", 0.25], ["Ir", "2d", "2/3", "1/3", 0.25], ["F", "12i", 0.005, 0.3572, 0.6478]], "relaxed_in": "r²SCAN+U (U = 2.3 eV on Co)", "starting_structure": "a calculated one from the Alexandria database"}, "ground_state": {"method": "r²SCAN+U", "program": "dft", "energy_above_hull_meV_per_atom": 53, "magnetic_order": "antiferromagnetic", "kind_of_order_is_decided_in_this_method": false}, "notes_on_the_results": {"notes": ["By Löwdin's projections in the DFT code, Ir's d orbitals hold 7.15 electrons, and dxy + dx²−y² − (dxz + dyz)/2 − dz² is −0.23, with z along the axis of Vzz. These counts move charge from anions to cations, so they compare only between sites with like neighbours, and to about 0.03 electron. A positive imbalance makes Vzz more positive, but uneven p orbitals, which aren't counted, often outweigh it.", "The gradient at Ir is less sure than the known error says.", "The remaining notes are on the crystal's structure and ground state.", "The magnetic order is undecided, since the lowest states are too close to rank with confidence.", "The gap depends on the order: in r²SCAN+U and on the same k-points, another state, with a net moment of 3.0 μB per formula unit, has a gap that is 0.07 eV narrower.", "The electrons with a U may settle in several states, and this is the lowest that a search found in this cell."]}, "run_times": {"this_property": ["r²SCAN+U single point with electric field gradients (18 atoms, 196 k-points, spin-polarised): 4.6 min on 4 vCPUs (Intel Xeon).", "r²SCAN+U single point (18 atoms, 196 k-points, spin-polarised): 34 s on 16 vCPUs (AMD EPYC).", "Together these used 27 vCPU-minutes."]}}